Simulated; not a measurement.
{"material": "monolayer GeS on PtTe", "family": "contacts to monolayer semiconductors", "design": {"channel": "GeS", "contact": "PtTe", "face": null}, "system": "monolayer GeS on PtTe", "channel": "GeS", "contact": "PtTe", "contact_structure": "rhombohedral", "contact_face": "(0001)", "method": "One unstrained sheet on a slab of the contact, relaxed in r²SCAN+rVV10 by our DFT code, with 0.1 eV of Gaussian smearing, from a structure that the learned potential PET-MAD had chosen and relaxed. The free sheet's HSE06 band edges, with spin–orbit shifts from r²SCAN in VASP, are placed by the electrostatic potential at the sheet's innermost atoms. The values are the cells' weighted mean.", "check_against_measurements": {"summary": "Against published spectra of 18 monolayers on clean conductors (such as those of Bruix et al.), hole barriers were 0.20 eV off (root mean square, and 0.64 at worst), and the change from one channel to another 0.13 eV off, while three monolayer transistors' electron barriers (Xing et al. and Liu et al.) were 0.16 to 0.63 eV under the calculated ones. The change from one contact to another is much less sure: in those spectra it was 0.23 eV off, no better than predicting no change (0.20), and in devices, mostly of thicker flakes that were calculated as one sheet, it was 0.34 eV off against 0.42, a gain that rests on one laboratory's series, with only 5 of 14 large calculated changes measured at half their size or more. One more measured contact gave no result, as its relaxation didn't settle. A later comparison, with one spectrum each of MoSSe, WSSe, PtTe₂, phosphorene, arsenene and PbI₂ (such as that of Sakano et al.), was worse: their hole barriers were 0.38 eV off (0.73 for phosphorene), and a change of channel 0.41 eV, against 0.73 for predicting none. Beyond those, only the dichalcogenides of Mo and W, PtSe₂, InSe and GaSe were compared. The other properties, the metallic compounds and most of the other contacts weren't.", "properties": {"electron barrier": {"bar": "missed, with an error of 0.23 eV in a change of contact in spectra, against 0.20 for predicting no change, though it met the bar in devices and, over all the spectra, for a change of channel", "least_change_taken_as_resolved": "0.45 eV"}, "hole barrier": {"bar": "missed, with an error of 0.23 eV in a change of contact in spectra, against 0.20 for predicting no change, though it met the bar in devices and, over all the spectra, for a change of channel", "least_change_taken_as_resolved": "0.45 eV"}}, "failed": {"a barrier's change between two contacts, against spectra": "an error in a change of 0.23 eV, against a bar of 0.40 and 0.20 for predicting no change, though it beat that against devices"}}, "limits": "This is an ideal, clean and static contact to an undoped sheet, unlike a metal that is evaporated straight onto one. The free sheet's edges are moved rigidly, which leaves out the contact's screening of the gap and the mixing of their states. Barriers read from transistors can be far lower. Only pure Fe, Co and Ni have spin, and no charge density wave is looked for, though a contact's free top layer can relax into one. The sheet can shift one thin slab's work function by up to about 0.3 eV.", "definitions": "The electron barrier is the sheet's conduction edge less the Fermi level, and the hole barrier the Fermi level less its valence edge. The spacing is between the two facing planes of atoms. The work of separation parts the two without letting either relax.", "free_sheet": {"structure": "puckered", "lattice_A": [3.532, 4.607], "ionisation_energy_eV": 5.555, "electron_affinity_eV": 3.155}, "values": {"electron_barrier_eV": 1.547, "hole_barrier_eV": 0.852, "work_function_of_slab_underside_eV": 4.761, "vacuum_level_change_on_adding_sheet_eV": -0.011, "rigid_work_of_separation_J_per_m2": 0.353, "spacing_between_outer_planes_A": 3.22}, "cells": [{"contact_thickness": "2 layers", "contact_strains": [0.0381, -0.0388], "area_A2": 162.73, "weight": 1, "values": {"electron_barrier_eV": 1.547, "hole_barrier_eV": 0.852, "work_function_of_slab_underside_eV": 4.761, "vacuum_level_change_on_adding_sheet_eV": -0.011, "rigid_work_of_separation_J_per_m2": 0.353, "spacing_between_outer_planes_A": 3.22}, "largest_force_eV_per_A": 0.003, "structure_from_learned_potential": {"cell_A": [[-7.065, 9.213, 0.0], [-10.597, -9.213, 0.0], [0.0, 0.0, 30.878]], "symbols": ["Ge", "Ge", "S", "S", "Ge", "Ge", "S", "S", "Ge", "Ge", "S", "S", "Ge", "Ge", "S", "S", "Ge", "Ge", "S", "S", "Ge", "Ge", "S", "S", "Ge", "Ge", "S", "S", "Ge", "Ge", "S", "S", "Ge", "Ge", "S", "S", "Ge", "Ge", "S", "S", "Te", "Te", "Te", "Te", "Te", "Te", "Te", "Te", "Te", "Te", "Te", "Te", "Pt", "Pt", "Pt", "Pt", "Pt", "Pt", "Pt", "Pt", "Pt", "Pt", "Pt", "Pt", "Pt", "Pt", "Pt", "Pt", "Pt", "Pt", "Pt", "Pt", "Pt", "Pt", "Pt", "Pt", "Te", "Te", "Te", "Te", "Te", "Te", "Te", "Te", "Te", "Te", "Te", "Te", "Te", "Te", "Te", "Te", "Te", "Te", "Te", "Te", "Te", "Te", "Te", "Te", "Pt", "Pt", "Pt", "Pt", "Pt", "Pt", "Pt", "Pt", "Pt", "Pt", "Pt", "Pt", "Pt", "Pt", "Pt", "Pt", "Pt", "Pt", "Pt", "Pt", "Pt", "Pt", "Pt", "Pt", "Te", "Te", "Te", "Te", "Te", "Te", "Te", "Te", "Te", "Te", "Te", "Te"], "positions_A": [[-25.842, 0.223, 21.066], [-24.161, 2.556, 23.768], [-25.92, 0.968, 23.364], [-24.167, 3.31, 21.481], [-22.386, -4.25, 21.184], [-20.63, -2.03, 23.878], [-22.387, -3.658, 23.55], [-20.605, -1.421, 21.538], [-22.342, 0.201, 21.14], [-20.614, 2.55, 23.786], [-22.384, 0.953, 23.438], [-20.641, 3.239, 21.481], [-22.379, 4.884, 21.202], [-20.57, 7.219, 23.691], [-22.354, 5.603, 23.493], [-20.604, 7.85, 21.352], [-18.832, -4.232, 21.263], [-17.059, -1.994, 23.811], [-18.835, -3.623, 23.607], [-17.09, -1.404, 21.464], [-18.862, 0.201, 21.139], [-17.07, 2.566, 23.717], [-18.837, 0.949, 23.434], [-17.093, 3.237, 21.401], [-18.872, 4.821, 21.074], [-17.067, 7.186, 23.688], [-18.834, 5.582, 23.363], [-17.04, 7.858, 21.361], [-15.338, 0.22, 21.058], [-13.546, 2.584, 23.657], [-15.302, 0.964, 23.354], [-13.542, 3.297, 21.351], [-15.337, 4.878, 21.074], [-13.564, 7.16, 23.808], [-15.321, 5.558, 23.412], [-13.51, 7.815, 21.482], [-11.756, 0.241, 21.014], [-10.023, 2.583, 23.681], [-11.777, 0.982, 23.312], [-10.008, 3.352, 21.391], [-5.009, -4.682, 17.858], [-8.829, -5.43, 17.859], [0.297, -0.061, 17.867], [-3.537, -0.832, 17.867], [-7.374, -1.594, 17.864], [-11.193, -2.354, 17.867], [-2.047, 3.02, 17.871], [-5.883, 2.225, 17.875], [-9.727, 1.454, 17.877], [-13.549, 0.706, 17.872], [-4.407, 6.09, 17.865], [-8.242, 5.29, 17.864], [-11.863, 2.246, 16.618], [-8.625, -7.72, 16.618], [-6.564, 6.864, 16.636], [-10.391, 6.09, 16.628], [-7.153, -3.879, 16.616], [-10.978, -4.636, 16.621], [-1.854, 0.73, 16.632], [-5.682, -0.049, 16.62], [-9.51, -0.811, 16.61], [-13.33, -1.568, 16.617], [-4.207, 3.797, 16.641], [-8.035, 3.004, 16.634], [-5.445, -2.336, 15.135], [-9.275, -3.097, 15.128], [-10.755, -6.932, 15.144], [-3.98, 1.514, 15.149], [-7.804, 0.737, 15.132], [-11.636, -0.027, 15.126], [-13.11, -3.86, 15.144], [-6.34, 4.573, 15.155], [-10.161, 3.801, 15.144], [-13.989, 3.042, 15.136], [-15.47, -0.797, 15.144], [-1.627, -1.564, 15.152], [-5.233, -4.619, 13.882], [-9.067, -5.385, 13.88], [0.052, -0.003, 13.89], [-3.762, -0.769, 13.889], [-7.584, -1.546, 13.877], [-11.421, -2.315, 13.879], [-2.299, 3.068, 13.889], [-6.118, 2.298, 13.887], [-9.944, 1.525, 13.878], [-13.784, 0.757, 13.883], [-4.658, 6.131, 13.893], [-8.476, 5.367, 13.896], [-12.069, 2.303, 11.02], [-8.831, -7.678, 11.02], [-6.771, 6.91, 11.02], [-10.598, 6.142, 11.02], [-7.359, -3.839, 11.02], [-11.186, -4.607, 11.02], [-2.061, 0.768, 11.02], [-5.888, 0.0, 11.02], [-9.714, -0.768, 11.02], [-13.541, -1.536, 11.02], [-4.416, 3.839, 11.02], [-8.242, 3.071, 11.02], [-11.775, 0.0, 9.749], [-15.602, -0.768, 9.749], [-6.476, 4.607, 9.749], [-10.303, 3.839, 9.749], [-7.065, -6.142, 9.749], [-10.892, -6.91, 9.749], [-1.766, -1.536, 9.749], [-5.593, -2.303, 9.749], [-9.42, -3.071, 9.749], [-13.247, -3.839, 9.749], [-4.121, 1.536, 9.749], [-7.948, 0.768, 9.749], [-5.299, -4.607, 8.253], [-9.126, -5.374, 8.253], [0.0, 0.0, 8.253], [-3.827, -0.768, 8.253], [-7.654, -1.536, 8.253], [-11.481, -2.303, 8.253], [-2.355, 3.071, 8.253], [-6.182, 2.303, 8.253], [-10.009, 1.536, 8.253], [-13.836, 0.768, 8.253], [-4.71, 6.142, 8.253], [-8.537, 5.374, 8.253], [-12.069, 2.303, 7.0], [-8.831, -7.678, 7.0], [-6.771, 6.91, 7.0], [-10.598, 6.142, 7.0], [-7.359, -3.839, 7.0], [-11.186, -4.607, 7.0], [-2.061, 0.768, 7.0], [-5.888, 0.0, 7.0], [-9.714, -0.768, 7.0], [-13.541, -1.536, 7.0], [-4.416, 3.839, 7.0], [-8.242, 3.071, 7.0]]}, "structure_after_dft": {"cell_A": [[-7.065, 9.213, 0.0], [-10.597, -9.213, 0.0], [0.0, 0.0, 30.878]], "symbols": ["Ge", "Ge", "S", "S", "Ge", "Ge", "S", "S", "Ge", "Ge", "S", "S", "Ge", "Ge", "S", "S", "Ge", "Ge", "S", "S", "Ge", "Ge", "S", "S", "Ge", "Ge", "S", "S", "Ge", "Ge", "S", "S", "Ge", "Ge", "S", "S", "Ge", "Ge", "S", "S", "Te", "Te", "Te", "Te", "Te", "Te", "Te", "Te", "Te", "Te", "Te", "Te", "Pt", "Pt", "Pt", "Pt", "Pt", "Pt", "Pt", "Pt", "Pt", "Pt", "Pt", "Pt", "Pt", "Pt", "Pt", "Pt", "Pt", "Pt", "Pt", "Pt", "Pt", "Pt", "Pt", "Pt", "Te", "Te", "Te", "Te", "Te", "Te", "Te", "Te", "Te", "Te", "Te", "Te", "Te", "Te", "Te", "Te", "Te", "Te", "Te", "Te", "Te", "Te", "Te", "Te", "Pt", "Pt", "Pt", "Pt", "Pt", "Pt", "Pt", "Pt", "Pt", "Pt", "Pt", "Pt", "Pt", "Pt", "Pt", "Pt", "Pt", "Pt", "Pt", "Pt", "Pt", "Pt", "Pt", "Pt", "Te", "Te", "Te", "Te", "Te", "Te", "Te", "Te", "Te", "Te", "Te", "Te"], "positions_A": [[-25.844, 0.226, 20.997], [-24.171, 2.542, 23.702], [-25.935, 0.965, 23.3], [-24.172, 3.289, 21.414], [-22.384, -4.238, 21.081], [-20.642, -2.053, 23.801], [-22.396, -3.679, 23.47], [-20.604, -1.412, 21.47], [-22.345, 0.212, 21.102], [-20.622, 2.548, 23.724], [-22.392, 0.946, 23.412], [-20.664, 3.227, 21.415], [-22.397, 4.871, 21.147], [-20.58, 7.226, 23.592], [-22.363, 5.611, 23.439], [-20.621, 7.86, 21.254], [-18.824, -4.239, 21.203], [-17.071, -1.995, 23.726], [-18.842, -3.633, 23.557], [-17.098, -1.388, 21.382], [-18.875, 0.218, 21.088], [-17.079, 2.588, 23.606], [-18.841, 0.958, 23.389], [-17.116, 3.238, 21.278], [-18.911, 4.816, 20.987], [-17.072, 7.174, 23.589], [-18.847, 5.588, 23.278], [-17.046, 7.862, 21.267], [-15.354, 0.239, 20.983], [-13.549, 2.609, 23.513], [-15.308, 0.987, 23.28], [-13.55, 3.302, 21.195], [-15.362, 4.887, 20.965], [-13.574, 7.131, 23.722], [-15.334, 5.542, 23.318], [-13.51, 7.822, 21.406], [-11.764, 0.243, 20.928], [-10.03, 2.587, 23.558], [-11.79, 0.992, 23.223], [-10.007, 3.343, 21.263], [-4.999, -4.715, 17.793], [-8.817, -5.468, 17.804], [0.303, -0.074, 17.822], [-3.538, -0.856, 17.831], [-7.376, -1.635, 17.83], [-11.184, -2.393, 17.837], [-2.041, 2.981, 17.84], [-5.885, 2.189, 17.86], [-9.73, 1.422, 17.85], [-13.546, 0.684, 17.824], [-4.396, 6.069, 17.833], [-8.234, 5.274, 17.807], [-11.856, 2.214, 16.584], [-8.618, -7.746, 16.572], [-6.553, 6.849, 16.609], [-10.387, 6.078, 16.595], [-7.147, -3.904, 16.576], [-10.976, -4.669, 16.595], [-1.854, 0.702, 16.597], [-5.688, -0.077, 16.601], [-9.512, -0.841, 16.589], [-13.321, -1.596, 16.593], [-4.212, 3.768, 16.638], [-8.037, 2.973, 16.626], [-5.442, -2.354, 15.104], [-9.277, -3.124, 15.104], [-10.759, -6.96, 15.112], [-3.99, 1.489, 15.134], [-7.807, 0.711, 15.115], [-11.63, -0.061, 15.095], [-13.115, -3.895, 15.13], [-6.341, 4.546, 15.144], [-10.153, 3.782, 15.121], [-13.982, 3.018, 15.097], [-15.458, -0.829, 15.111], [-1.618, -1.587, 15.119], [-5.226, -4.639, 13.859], [-9.068, -5.412, 13.861], [0.061, -0.032, 13.867], [-3.758, -0.788, 13.873], [-7.588, -1.568, 13.862], [-11.428, -2.352, 13.863], [-2.308, 3.039, 13.874], [-6.125, 2.276, 13.875], [-9.945, 1.504, 13.863], [-13.778, 0.728, 13.857], [-4.662, 6.093, 13.873], [-8.472, 5.341, 13.87], [-12.069, 2.303, 11.104], [-8.831, -7.678, 11.104], [-6.771, 6.91, 11.104], [-10.598, 6.142, 11.104], [-7.359, -3.839, 11.104], [-11.186, -4.607, 11.104], [-2.061, 0.768, 11.104], [-5.888, 0.0, 11.104], [-9.714, -0.768, 11.104], [-13.541, -1.536, 11.104], [-4.416, 3.839, 11.104], [-8.242, 3.071, 11.104], [-11.775, 0.0, 9.844], [-15.602, -0.768, 9.844], [-6.476, 4.607, 9.844], [-10.303, 3.839, 9.844], [-7.065, -6.142, 9.844], [-10.892, -6.91, 9.844], [-1.766, -1.536, 9.844], [-5.593, -2.303, 9.844], [-9.42, -3.071, 9.844], [-13.247, -3.839, 9.844], [-4.121, 1.536, 9.844], [-7.948, 0.768, 9.844], [-5.299, -4.607, 8.36], [-9.126, -5.374, 8.36], [0.0, 0.0, 8.36], [-3.827, -0.768, 8.36], [-7.654, -1.536, 8.36], [-11.481, -2.303, 8.36], [-2.355, 3.071, 8.36], [-6.182, 2.303, 8.36], [-10.009, 1.536, 8.36], [-13.836, 0.768, 8.36], [-4.71, 6.142, 8.36], [-8.537, 5.374, 8.36], [-12.069, 2.303, 7.11], [-8.831, -7.678, 7.11], [-6.771, 6.91, 7.11], [-10.598, 6.142, 7.11], [-7.359, -3.839, 7.11], [-11.186, -4.607, 7.11], [-2.061, 0.768, 7.11], [-5.888, 0.0, 7.11], [-9.714, -0.768, 7.11], [-13.541, -1.536, 7.11], [-4.416, 3.839, 7.11], [-8.242, 3.071, 7.11]]}}], "run_times": ["starting structure from the learned potential PET-MAD (136 atoms): 35 s on 16 vCPUs (AMD EPYC).", "r²SCAN+rVV10 relaxation in our DFT code (136 atoms): 903 s on 60 vCPUs (AMD EPYC).", "r²SCAN+rVV10 single point in our DFT code (136 atoms): 301 s on 60 vCPUs (Intel Xeon).", "r²SCAN+rVV10 single points on the whole and its two parts in our DFT code (136 atoms): 341 s on 60 vCPUs (AMD EPYC)."]}